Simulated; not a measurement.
{"formula": "ZrPd5Sb", "space_group": "P4/mmm", "property": "relaxed structure and formation energy", "method": {"name": "r²SCAN", "program": "dft", "known_error": "On alloys and other crystals with few anions or none in our tests, it missed measured formation enthalpies by 0.05 eV per atom and volumes by 1.5% on average. Its competing phases and elements may have used any of our builds. Put on one zero, their energies agreed within 0.13 meV per atom in nine of ten, but about one magnetic run in fifty ended in another state."}, "notes": ["A learned potential took the relaxation's first steps, and DFT finished it. No distortion of lower symmetry was looked for, except any that an order of spins or orbitals brings, so the crystal may be unstable against one.", "The values with spin–orbit coupling rest on a further run, with no atom moved. All the others leave it out.", "The hull is built from a list of measured and predicted phases of these elements, in the same method. Most of those were relaxed by a learned potential and then loosely by DFT, which in a few left the potential's cell as it was.", "In our tests the cohesive energies of 22 transition metals missed by 0.4 eV per atom on average, and a compound carries its elements' errors in proportion.", "The states at the Fermi level are averaged over about 0.1 eV.", "A label such as Pd1 counts that element's sites, in the structure's order.", "The formation energy is relative to ω-Zr (lower in r²SCAN than its usual form), fcc Pd (ferromagnetic in r²SCAN, unlike the real metal; the moments lower that metal by about 10 meV per Pd atom) and rhombohedral Sb.", "Our list of phases has no other structure of this formula, so none was compared."], "values": {"formation_energy_eV_per_atom": -0.646, "energy_above_hull_meV_per_atom": 29, "cohesive_energy_eV_per_atom": 4.75, "band_gap_eV": 0.0, "states_at_fermi_level_per_eV_per_atom": 0.29, "unenhanced_sommerfeld_coefficient_mJ_per_K2_per_mol_of_atoms": 0.68, "density_g_per_cm3": 10.1, "volume_Å3_per_atom": 17.49, "magnetic_order": "none", "formation_energy_with_spin_orbit_eV_per_atom": -0.64, "band_gap_with_spin_orbit_eV": 0.0, "states_at_fermi_level_with_spin_orbit_per_eV_per_atom": 0.29, "dimensions_of_bonding": 3, "is_polar": false, "nearest_neighbours_Å": {"Pd–Sb": 2.7, "Pd–Pd": 2.82, "Zr–Pd": 2.82}, "neighbours": {"Zr": "12 Pd (8 at 2.82 and 4 at 2.85 Å) [cuboctahedron]", "Pd1": "8 Pd at 2.82 Å and 4 Zr at 2.85 Å [cuboctahedron]", "Pd2": "2 Sb at 2.70 Å, 2 Zr at 2.82 Å and 6 Pd (2 at 2.82 and 4 at 2.85 Å)", "Sb": "8 Pd at 2.70 Å [distorted cube]"}, "lowest_mixture_of_other_formulas": [{"formula": "ZrPd3", "space_group": "P6_3/mmc", "share_of_atoms": 0.571, "formation_energy_eV_per_atom": -0.847, "structure_is_from": "the Materials Project"}, {"formula": "Pd2Sb", "space_group": "Cmc2_1", "share_of_atoms": 0.429, "formation_energy_eV_per_atom": -0.446, "structure_is_from": "the Materials Project"}], "energy_above_that_mixture_meV_per_atom": 29}, "structure": {"cell": {"a": 4.036, "c": 7.515}, "sites": [["Zr", "1a", 0, 0, 0], ["Pd", "1c", 0.5, 0.5, 0], ["Pd", "4i", 0, 0.5, 0.2617], ["Sb", "1d", 0.5, 0.5, 0.5]], "relaxed_in": "r²SCAN", "before_relaxation": {"source": "a calculated one from the Alexandria database", "space_group": "P4/mmm", "cell": {"a": 4.091, "c": 7.503}, "sites": [["Zr", "1a", 0, 0, 0], ["Pd", "1c", 0.5, 0.5, 0], ["Pd", "4i", 0, 0.5, 0.2632], ["Sb", "1d", 0.5, 0.5, 0.5]]}}, "notes_on_the_results": {"notes": ["No lower state came from starting with parallel spins."]}, "run_times": {"relaxation_and_ground_state": ["The learned potential PET-MAD, first guess at the structure, which DFT may not use (7 atoms): 12 s on 4 vCPUs (AMD EPYC).", "r²SCAN single point, 5 runs (7 atoms): from 6 s (294 k-points, light settings) to 15 s (720 k-points) on 4 vCPUs (AMD EPYC), summing to 54 s.", "r²SCAN relaxation (7 atoms, 294 k-points, 6 steps): 15 s on 4 vCPUs (AMD EPYC).", "r²SCAN relaxation (7 atoms, 720 k-points, 5 steps): 11 s on 16 vCPUs (AMD EPYC).", "r²SCAN single point with band energies (7 atoms, 384 k-points, bands at 160 k-points): 17 s on 4 vCPUs (AMD EPYC).", "r²SCAN single point with density of states (7 atoms, 144 k-points, 1,152-point k-mesh for the density of states): 12 s on 4 vCPUs (AMD EPYC).", "r²SCAN+SOC single point with density of states (7 atoms, 144 k-points, 1,152-point k-mesh for the density of states): 12 s on 16 vCPUs (AMD EPYC).", "Together these used 13 vCPU-minutes."]}}